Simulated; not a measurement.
{"formula": "YNiGe3", "space_group": "Cmmm", "property": "relaxed structure and ground state", "method": {"name": "r²SCAN", "program": "VASP 6.6.1", "in_general": "The crystal is relaxed with density functional theory in VASP, a plane-wave PAW code, using r²SCAN, a meta-GGA functional, with spin. DFT starts from a learned potential's guess (PET-MAD or PET-OMat) where that lies near the starting structure, and from the starting structure too where the guess goes far. A few collinear magnetic orders are tried wherever a moment survives, and the relaxation keeps the starting symmetry unless such an order lowers it. All this is at 0 K, for perfectly ordered crystals, without zero-point energy, spin–orbit coupling, a Hubbard U or long-range dispersion forces. VASP gives the energies, forces and stresses, and our own optimiser moves the atoms and the cell, with the stress corrected for the finite cutoff."}, "values": {"volume_Å3_per_atom": 17.9, "density_g_per_cm3": 6.78, "formation_energy_eV_per_atom": -0.609, "cohesive_energy_eV_per_atom": 4.68, "band_gap_eV": 0.0, "magnetic_order": "none"}, "structure": {"cell": {"a": 4.079, "b": 21.49, "c": 4.084}, "sites": [["Y", "4i", 0, 0.1689, 0], ["Ni", "4j", 0, 0.3899, 0.5], ["Ge", "4i", 0, 0.4427, 0], ["Ge", "4j", 0, 0.0575, 0.5], ["Ge", "4j", 0, 0.2835, 0.5]], "relaxed_in": "r²SCAN", "starting_structure": "a calculated one from the Materials Project", "before_relaxation": {"space_group": "Cmmm", "cell": {"a": 4.066, "b": 21.508, "c": 4.088}, "sites": [["Y", "4i", 0, 0.1687, 0], ["Ni", "4j", 0, 0.39, 0.5], ["Ge", "4i", 0, 0.4427, 0], ["Ge", "4j", 0, 0.0573, 0.5], ["Ge", "4j", 0, 0.2839, 0.5]]}}, "notes_on_the_results": {"notes": ["Relaxed YNiGe₃: space group Cmmm, 10 atoms in the primitive cell, 17.90 Å³ per atom, 6.78 g/cm³", "Neighbours: Y has 10 Ge (4 at 3.06, 4 at 3.15 and 2 at 3.20 Å) and 4 Ni at 3.15 Å. Ni has 5 Ge (1 at 2.29, 2 at 2.33 and 2 at 2.34 Å) and 4 Y at 3.15 Å. Ge1 has 2 Ni at 2.34 Å, 1 Ge at 2.46 Å and 2 Y at 3.15 Å [4 more Ge at 2.89 Å]. Ge2 has 2 Ni at 2.33 Å, 1 Ge at 2.47 Å and 2 Y at 3.15 Å [4 more Ge at 2.89 Å]. Ge3 has 1 Ni at 2.29 Å, 2 Ge at 2.50 Å and 6 Y (4 at 3.06 and 2 at 3.20 Å).", "Formation energy: −0.609 eV per atom, from hcp Y (space group P6_3/mmc, ferromagnetic in r²SCAN, unlike the real metal; the moments lower it by about 40 meV per atom), ferromagnetic fcc Ni (space group Fm-3m) and Ge (space group Fd-3m).", "Magnetism: no moments. No lower state came from starting with parallel or opposed spins.", "Band gap (r²SCAN): none, so it is a metal. The density of states at the Fermi level, averaged over about 0.1 eV, is 0.25 per eV per atom."]}, "run_times": {"this_calculation": ["VASP, r²SCAN single point, 7 runs (10 atoms, light settings): from 9.2 min (160 k-points) to 21 min (160 k-points, spin-polarised) on 4 vCPUs (AMD EPYC), summing to 1.8 h.", "VASP, r²SCAN single point, 5 runs: from 4.5 min (10 atoms, 240 k-points) to 23 min (20 atoms, 144 k-points, spin-polarised, light settings) on 16 vCPUs, summing to 84 min.", "The learned potential PET-OMat, finite-difference Hessian to precondition DFT's relaxation (10 atoms): 13 s on 4 vCPUs (AMD EPYC).", "VASP, r²SCAN relaxation (10 atoms, 100 k-points, 3 steps): 5.0 min on 16 vCPUs (Intel Xeon).", "VASP, r²SCAN single point with band energies (10 atoms, 240 k-points, bands at 125 k-points): 8.1 min on 16 vCPUs (AMD EPYC).", "Together these used 33 vCPU-hours."]}}